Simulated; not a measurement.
{"formula": "Ca3Pd6Ga2", "space_group": "Im-3m", "property": "Bader charges", "method": {"name": "r²SCAN, with Bader's analysis of the density", "program": "our DFT code", "known_error": "In our tests on over 100 crystals, our DFT code's and VASP's mean charges of an element differed by 0.01 e in the median, and by about 0.3 e at most, in perchlorates, where our DFT code's match a calculation with all the electrons."}, "notes": ["A Bader charge is not an oxidation state: in a salt it's usually smaller, and in an alloy it also counts how the atoms share the space.", "Our own script averages the atoms' charges, and gives any maximum of the density on a bond between two like atoms of a non-metal or metalloid to those atoms.", "Electrons between the atoms, as in an electride, count as an atom's unless the density has a maximum there."], "structure": {"cell": {"a": 9.507}, "sites": [["Ca", "12e", 0.3033, 0, 0], ["Pd", "24h", 0, 0.3217, 0.3217], ["Ga", "8c", 0.25, 0.25, 0.25]], "relaxed_in": "r²SCAN", "starting_structure": "a calculated one from the Alexandria database"}, "values": {"mean_charges_e": {"Ca": 1.36, "Pd": -0.72, "Ga": 0.19}, "mean_basin_volumes_Å3": {"Ca": 15.1, "Pd": 21.4, "Ga": 18.5}, "electrons_outside_the_atoms_per_formula_unit": 0.14}, "ground_state": {"method": "r²SCAN", "program": "our DFT code", "energy_above_hull_meV_per_atom": 18, "magnetic_order": "none"}, "notes_on_the_results": {"notes": ["The density has maxima away from the nuclei, whose 0.14 electrons per formula unit belong to no atom."]}, "run_times": {"this_property": ["Our DFT code, r²SCAN single point with Bader charges (22 atoms, 6×6×6 k-mesh): 62 s on 4 vCPUs (Intel Xeon)."]}}